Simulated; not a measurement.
{"fragment": "RuO(CH2CHCHCH2)", "formula": "RuC4H6O", "face": "Ru(10-11)", "about": "Part of a network of reactions for the thermal atomic layer deposition of Ru on itself. The slab was cut from the crystal at rev-vdW-DF2's lattice (a = 2.711, c = 4.276 Å), and is 6.5 Å thick, with its lowest 50% of atoms held. In rev-vdW-DF2 its surface energy is 10% above that of the lowest face that was tried, (0001). In rev-vdW-DF2's tests of this slab with Cl, CO and an adatom, a finer k-mesh than the energies' moved an energy of adsorption by up to 0.02 eV (1.0%), a wider cell (where the site was the same) by 0.008 eV (0.4%), and more held layers by 0.09 eV (4.8%), where the percentages are of those energies' mean size.", "method": "Plane-wave PAW DFT. rev-vdW-DF2 made the structures and vibrations, from starts that learned potentials proposed, and r²SCAN+rVV10, optB88-vdW and RPBE are single points on those structures. optB88-vdW is close kin to rev-vdW-DF2, so their agreement shows little, and RPBE has no dispersion, so it binds large fragments too weakly. A star marks what is adsorbed. Each fragment is alone in its cell on a clean face, where a film that grows is crowded and rough. Energies are electronic, with no zero-point energy unless they say so. The slab is Ru56, with its lowest 28 atoms held, in a cell of 0.93 nm² by 25 Å, with a dipole correction. Its k-mesh is 2×2 shifted for structures and 3×3 for energies, which are extrapolated from a Gaussian smearing of 0.2 eV. Each energy had a search for lower electronic states. rev-vdW-DF2's also tested for a magnet, and the other methods have spin only where it found one. Free molecules and solids were relaxed in rev-vdW-DF2 too, in cells and meshes of their own, and each method has one cutoff for them and the slab. Atoms count as bonded within 1.22 times the sum of their covalent radii plus 0.1 Å, and hollows of different stacking aren't told apart. Wavenumbers are with the slab held still, so by the reduced mass the stretch of a bond to one of its atoms is too low, by up to about half where that atom is much the lighter.", "search": "The learned potential PET-MAD relaxed 112 starts, which were made by docking it at random sites. It then tried 96 changes to the lowest. Another learned potential relaxed 144 more starts. DFT relaxed 6 of the proposed structures. Its state came from none of those searches' starts, but from a second search or a saddle's descent.", "known_errors": ["Against 9 binding energies of H, O and small molecules on Ru, Rh and Ir, derived from measurements, the mean absolute error was 0.33 eV (29% of the mean size) in rev-vdW-DF2, 0.49 (43%) in r²SCAN+rVV10, 0.33 (29%) in optB88-vdW and 0.29 (25%) in RPBE. In rev-vdW-DF2, all of them were too strong. RPBE's error is mostly that of NH₃ and two alkanes, which it binds too weakly or not at all. In rev-vdW-DF2, 7 differences between them of over 0.2 eV (0.61 on average) were 25% off, and 100% had the right sign. So rev-vdW-DF2 missed our pass mark (0.2 eV and 25%, with differences under 50% off and 85% right in sign). Trends between faces are barely tested. No measured case had a halogen, a precursor or a large ligand, or was on Mo or a compound.", "In all 26 whole reactions that were checked against tabulated enthalpies (of metal halides, carbonyls and RuO₄), all four methods put the way from the gaseous precursor to the film too far uphill, by a mean 1.6 to 1.9 eV a molecule (47% to 57% of the mean size). Their spread doesn't show this error, and how it's shared among the steps is unknown.", "A random 75 early fragments were searched again, about three times as hard and from another seed. In rev-vdW-DF2 that found a state over 0.1 eV lower (3% of a mean formation energy) in 6 of them, by at most 0.8 eV. The larger ones among them had had about 50 to 65 starts on PET-MAD, where later ones have 112."], "first_starts_that_became_something_else_on_PET-MAD": {"Ru(CH2CHCHCH2)* + O*": 3, "RuO(CH2CHCCH2)* + H*": 1, "RuO* + CH2CHCHCH2*": 1, "RuHO* + CH2CHCHCH*": 1}, "formation_energy_eV": {"reaction": "Ru(solid) + 4 CH4(g) + H2O(g) → RuO(CH2CHCHCH2)* + 6 H2(g)", "rev-vdW-DF2": 2.41, "r²SCAN+rVV10": 2.54, "optB88-vdW": 2.41, "RPBE": 4.46, "range": "2.05 eV, 69% of their mean size (0.13 eV without RPBE)", "signs": "agree"}, "in_rev-vdW-DF2": {"bonded": "Ru to 5 Ru; C to 2 Ru; C to 1 Ru (×2); O to 2 Ru", "bonds_to_the_slab_Å": {"Ru1–Ru(s)": [2.37, 2.4, 2.8, 2.95, 3.08], "C2–Ru(s)": [2.15, 2.39], "C5–Ru(s)": [2.2], "C7–Ru(s)": [2.2], "O12–Ru(s)": [2.04, 2.04]}, "own_bonds_Å": {"C2–H3": 1.15, "C2–C5": 1.48, "C5–C7": 1.45, "Ru1–C9": 2.13, "C7–C9": 1.47, "Ru1–O12": 1.96}, "bader_charge_e": -0.99, "bader_charges_e": {"Ru1": 0.43, "C2": -0.25, "C5": -0.15, "C7": -0.1, "C9": -0.18, "O12": -0.89}, "work_function_eV": {"clean": 5.2, "with_it": 4.42}, "d_band_centre_of_the_bonded_atoms_when_clean_eV": -1.38, "largest_move_of_a_slab_atom_Å": 0.15, "wavenumbers_cm-1": "59 95 153 163 195 203 302 319 333 385 388 423 440 499 521 545 642 803 834 901 967 986 1016 1052 1115 1175 1279 1338 1355 1391 2483 2692 2892 2895 2992 3028", "poses_and_their_eV_above_it_on_the_structures_mesh": [["Ru to 5 Ru; C to 2 Ru; C to 1 Ru (×2); O to 2 Ru", 0.0], ["Ru to 4 Ru; C to 1 Ru; C to 2 Ru; O to 2 Ru", 0.13], ["Ru to 4 Ru; C to 1 Ru; C to 3 Ru; O to 2 Ru", 0.18], ["Ru to 4 Ru; C to 1 Ru; C to 2 Ru; O to 2 Ru", 0.25], ["Ru to 4 Ru; C to 1 Ru; C to 2 Ru; O to 3 Ru", 0.57]], "structure_Å": "Ru1 0.00 0.00 1.50; C2 4.09 2.07 1.66; H3 5.17 2.43 1.77; H4 3.53 2.65 2.42; C5 4.02 0.59 1.76; H6 5.01 0.07 1.86; C7 2.92 -0.18 2.29; H8 3.17 -1.20 2.59; C9 1.64 0.34 2.81; H10 1.63 1.42 3.03; H11 1.27 -0.25 3.68; O12 -1.96 -0.10 1.61; Ru(s) 0.60 1.42 -0.29; Ru(s) 0.54 -1.55 -0.25; Ru(s) -2.07 1.31 0.14; Ru(s) -2.15 -1.48 0.13; Ru(s) 2.75 -0.09 0.11; Ru(s) 5.44 2.64 -0.23; Ru(s) 2.79 2.72 0.06"}, "run_times": ["a search for a fragment's poses with the learned potential PET-MAD (68 atoms): 565 s on 16 vCPUs (AMD EPYC).", "relaxations with a learned potential, and not DFT (68 atoms): 29 s on one shared H100.", "rev-vdW-DF2 relaxation of a slab, 7 runs (56 to 68 atoms): 27 to 530 s each on 16 vCPUs (AMD EPYC, Intel Xeon).", "rev-vdW-DF2 single point on a slab, with a search for lower electronic states, 3 runs (56 to 68 atoms): 19 to 386 s each on 16 vCPUs (AMD EPYC).", "r²SCAN+rVV10 single point on a slab, with a search for lower electronic states, 2 runs (56 to 68 atoms): 107 to 144 s each on 16 vCPUs (AMD EPYC).", "optB88-vdW single point on a slab, with a search for lower electronic states, 2 runs (56 to 68 atoms): 60 to 68 s each on 16 vCPUs (AMD EPYC, Intel Xeon).", "RPBE single point on a slab, with a search for lower electronic states, 2 runs (56 to 68 atoms): 29 to 32 s each on 16 vCPUs (AMD EPYC).", "rev-vdW-DF2 force constants of an adsorbate by finite differences in the DFT code, 2 runs (68 atoms): 417 to 427 s each on 16 vCPUs (AMD EPYC)."]}